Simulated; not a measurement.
{"formula": "Tl3YSb2Te6", "space_group": "C2/m", "property": "Bader charges", "method": {"name": "r²SCAN+rVV10, with Bader's analysis of the density", "program": "our DFT code", "known_error": "In our tests on over 100 crystals, our DFT code's and VASP's mean charges of an element differed by 0.01 e in the median, and by about 0.3 e at most, in perchlorates, where our DFT code's match a calculation with all the electrons."}, "notes": ["A Bader charge is not an oxidation state: in a salt it's usually smaller, and in an alloy it also counts how the atoms share the space.", "Our own script averages the atoms' charges, and gives any maximum of the density on a bond between two like atoms of a non-metal or metalloid to those atoms.", "The values leave out spin–orbit coupling.", "The remaining notes are on the crystal's structure and ground state.", "Without spin–orbit coupling, a narrow gap in r²SCAN+rVV10 of a compound of Sb, Te, Hg or Tl can be too wide as well as too narrow.", "With spin–orbit coupling a gap in r²SCAN+rVV10 is usually too narrow, so it needn't be nearer the real one than the gap without."], "values": {"mean_charges_e": {"Tl": 0.45, "Y": 1.83, "Sb": 0.69, "Te": -0.76}, "mean_basin_volumes_Å3": {"Tl": 31.8, "Y": 16.8, "Sb": 25.3, "Te": 40.3}}, "structure": {"cell": {"a": 7.69, "b": 13.317, "c": 8.312, "beta": 107.94}, "sites": [["Tl", "2a", 0, 0, 0], ["Tl", "4g", 0, 0.3358, 0], ["Y", "2d", 0, 0.5, 0.5], ["Sb", "4h", 0, 0.1665, 0.5], ["Te", "4i", 0.2368, 0, 0.7145], ["Te", "8j", 0.2401, 0.3329, 0.7178]], "relaxed_in": "r²SCAN+rVV10", "starting_structure": "a calculated one from the Alexandria database"}, "ground_state": {"method": "r²SCAN+rVV10", "program": "our DFT code", "energy_above_hull_meV_per_atom": 5, "magnetic_order": "none"}, "run_times": {"this_property": ["Our DFT code, r²SCAN+rVV10 single point with Bader charges (12 atoms, 100 k-points): 24 s on 16 vCPUs (Intel Xeon)."]}}